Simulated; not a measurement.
{"material": "amorphous SiO₂/largely crystalline HfO₂ with an oxide layer of 50% V and 50% Zr", "family": "dipole layers between amorphous silica and largely crystalline hafnia", "design": {"dopant": "V", "codopant": "Zr", "share": 50}, "added_cations_1e14_per_cm2": {"V": 3.63, "Zr": 3.63}, "method": "Learned potentials made this structure. NEP89 quenched the two films, and PET-MAD relaxed them, and then, with every mass set to 25 u, melted the middle of the stack at 5000 K, held it at 3200 K for 4.5 ps, cooled it to 1400 K in 9 ps and then to 100 K, and relaxed it. r²SCAN at 500 eV (PAW, Γ point, dipole correction) then relaxed it for up to 12 steps, towards 0.12 eV/Å. Atoms tagged 0 stayed where the potentials put them, and those tagged 2 moved as one body. The undoped stacks' and crystalline oxides' values were calculated beforehand in the DFT code, with the same PAW files. A threshold shift is the vacuum step of a blank, which is the same stack with a layer of HfO₂, less this stack's.", "check_against_measurements": "This method missed its check: for six elements, differences between mean shifts were 0.32 V off, where 0.25 was allowed and predicting no change gives 0.44. That supports a large change's direction, and not its size. The other quantities are unchecked. No measured shift was compared for V. No measured shift was compared for Zr.", "limits": "There is no silicon channel, gate metal or fixed charge, and the layer was put at the interface by hand. The potentials have no explicit long-range electrostatics. PET-MAD's energies favour large dipoles more than r²SCAN's do, so it probably exaggerates differences between layers. The slab's free faces can set its gap. The melt's height is fixed by an assumed volume for each oxide, which the added thickness mostly repeats.", "note": "This is one small glass. Its step scatters from glass to glass by 0.6 to 1.2 V, depending on the layer, so only the mean of many is a prediction. A state's shares are as the DFT code divides it among the atoms, and another division would give other shares.", "zero_of_the_shifts": "The blank only adds HfO₂ to HfO₂, which should shift nothing, yet its vacuum step lies 0.26 ± 0.05 V from that of the stack with no layer, for an unknown cause. So the zero of these shifts is unsure by about that much, and those from the blank were mostly more negative than the measured ones. This layer's mean shift is negative from the blank and positive from the stack with no layer, so the calculation doesn't show which way it moves a threshold.", "threshold_shift_of_all_cells_V": {"mean": -0.211, "standard_error": 0.069, "cells": 127, "mean_from_the_stack_with_no_layer": 0.052}, "r2SCAN": {"vacuum_step_hafnia_less_silica_eV": -1.744, "slab_gap_eV": 1.778, "highest_filled_state_shares": {"Si": 0.0, "O": 0.95, "Hf": 0.03, "V": 0.0, "Zr": 0.01}, "lowest_empty_state_shares": {"Si": 0.0, "O": 0.23, "Hf": 0.02, "V": 0.74, "Zr": 0.01}, "threshold_shift_V": 0.118, "largest_force_left_eV_per_angstrom": 0.067, "dopants": {"V": {"effective_coordination_number": 4.21, "oxygen_bond_angstrom": 1.775, "share_of_its_oxygens_on_Si": 0.22, "share_of_its_oxygens_on_Hf": 0.61}, "Zr": {"effective_coordination_number": 5.44, "oxygen_bond_angstrom": 2.085, "share_of_its_oxygens_on_Si": 0.33, "share_of_its_oxygens_on_Hf": 0.61}}, "Si_O_Si_bridges": 42, "oxygens_on_one_Si": 12, "O_O_bonds": 0}, "structure_from_the_learned_potentials": {"cell_angstrom": [10.5, 10.5, 30.0], "elements": "Si Si O O Si O O Si O Si Si Si O O O O Si Si O O O O Si O O O O O Si O Si O O O O O Si O Si O Si O O O O O O O O O Si O Si Si Si Si O Si O O O O O Si Si O O O O O O Si O O O O O O Hf O O O O O Hf O O Hf O Hf O O Hf O O O Hf Hf O Hf Hf O O Hf O O O O Hf Hf O Hf Hf Hf O O O O Hf O O O O O O O Hf O Hf Hf O O Hf O O O O Hf Hf Hf O Hf O O V V O O O O O O O O V O O O O O O Zr Zr Zr V Zr O O O O", "tags": "10011110111001011101001010100101101010011100011111101000111000010011101011221221211222222111112112122221121222212121111222111111212221212121112211111111111111111111111111", "positions_angstrom": [[7.229, 5.173, 13.269], [10.06, 7.42, 6.528], [2.42, 7.739, 7.666], [3.316, 8.044, 9.992], [9.441, 8.764, 16.247], [0.574, 3.442, 9.656], [6.398, 5.641, 10.08], [6.4, 3.985, 7.074], [5.414, 9.365, 10.329], [2.447, 10.337, 12.382], [7.546, 10.449, 12.737], [7.18, 6.887, 6.222], [9.618, 8.591, 7.58], [5.484, 9.974, 15.544], [2.889, 2.609, 8.59], [0.322, 9.762, 10.118], [10.144, 3.87, 10.879], [7.794, 5.015, 9.623], [6.654, 5.325, 6.132], [0.027, 5.361, 11.416], [2.307, 5.9, 5.871], [6.117, 7.909, 5.491], [5.216, 5.379, 11.129], [0.992, 3.598, 7.064], [4.166, 4.455, 10.251], [8.722, 7.001, 5.662], [9.793, 7.919, 11.568], [6.251, 1.048, 8.638], [8.091, 9.01, 7.944], [5.912, 4.652, 12.422], [3.432, 8.661, 8.516], [2.325, 0.605, 10.918], [2.493, 0.761, 13.698], [0.709, 1.144, 8.512], [8.556, 3.855, 10.498], [4.889, 4.062, 7.644], [9.331, 6.456, 11.271], [2.571, 5.163, 8.345], [4.986, 8.916, 6.116], [1.083, 9.474, 12.59], [1.559, 0.141, 9.517], [9.12, 10.324, 12.304], [0.806, 8.001, 5.624], [0.138, 6.085, 7.289], [6.625, 2.439, 6.493], [6.918, 9.01, 13.171], [6.885, 0.641, 11.381], [5.249, 2.347, 18.539], [10.307, 2.876, 12.152], [8.815, 6.28, 9.723], [4.389, 8.392, 11.153], [2.778, 10.134, 8.509], [10.29, 9.421, 11.626], [1.266, 2.675, 8.399], [3.678, 4.028, 8.71], [6.469, 0.862, 7.013], [4.801, 6.896, 11.658], [6.399, 0.832, 15.475], [7.314, 0.852, 14.102], [7.447, 4.266, 8.273], [7.717, 10.283, 6.957], [4.834, 8.659, 7.722], [3.55, 8.438, 5.429], [6.551, 10.471, 9.93], [1.484, 5.181, 7.119], [7.299, 7.582, 7.707], [3.037, 4.007, 13.514], [7.826, 9.568, 9.438], [10.079, 7.979, 14.958], [5.354, 0.035, 6.088], [3.714, 9.283, 12.331], [2.321, 7.546, 6.051], [2.01, 9.228, 15.703], [8.416, 4.166, 20.763], [3.656, 4.366, 24.52], [6.102, 7.86, 24.567], [7.746, 9.623, 19.053], [6.422, 6.108, 22.755], [7.538, 0.86, 23.035], [3.124, 5.347, 18.755], [3.701, 6.105, 22.559], [2.583, 9.805, 18.86], [2.522, 7.888, 20.739], [8.955, 9.608, 22.558], [7.539, 4.359, 23.041], [8.909, 7.86, 24.516], [3.655, 0.861, 24.51], [2.29, 7.857, 23.037], [6.097, 0.856, 24.56], [3.976, 6.138, 17.056], [7.733, 1.022, 20.889], [10.367, 7.992, 17.408], [9.139, 9.736, 20.503], [0.52, 4.405, 14.335], [8.903, 0.862, 24.512], [5.272, 6.471, 18.545], [1.152, 8.116, 19.174], [10.203, 6.108, 24.144], [0.121, 9.884, 19.1], [2.29, 4.359, 23.041], [4.955, 9.606, 24.139], [6.42, 2.61, 22.753], [1.175, 9.609, 22.757], [4.034, 2.517, 16.913], [5.189, 4.312, 20.63], [6.101, 4.355, 24.571], [8.433, 1.984, 18.816], [8.949, 2.613, 22.559], [4.952, 6.107, 24.147], [2.287, 0.86, 23.04], [3.7, 2.616, 22.56], [6.605, 7.874, 19.232], [7.542, 7.858, 23.041], [4.014, 2.711, 20.419], [1.171, 6.108, 22.75], [10.219, 1.02, 20.873], [3.981, 4.373, 16.176], [7.764, 7.884, 20.972], [9.145, 6.273, 20.416], [8.907, 4.366, 24.517], [3.703, 9.606, 22.554], [1.17, 2.609, 22.75], [2.559, 0.904, 20.918], [5.215, 9.58, 18.577], [7.853, 8.443, 16.293], [10.23, 8.015, 20.658], [1.198, 1.074, 19.41], [2.583, 7.59, 17.558], [10.202, 9.608, 24.146], [4.117, 5.928, 20.446], [0.852, 7.856, 24.567], [0.846, 0.86, 24.568], [4.952, 2.609, 24.146], [2.592, 4.314, 20.925], [0.85, 4.356, 24.567], [8.924, 2.846, 16.25], [3.659, 7.859, 24.509], [3.94, 9.59, 20.418], [10.201, 2.609, 24.144], [1.47, 0.754, 15.398], [5.096, 0.816, 20.554], [6.55, 0.829, 19.079], [6.426, 9.607, 22.747], [8.949, 6.11, 22.558], [9.12, 1.528, 17.096], [9.892, 3.257, 13.817], [8.135, 6.103, 12.292], [2.7, 6.191, 15.039], [0.352, 1.64, 17.543], [2.17, 2.752, 15.746], [3.162, 0.727, 16.652], [8.222, 3.938, 13.747], [10.384, 1.799, 14.466], [7.998, 6.489, 18.896], [2.385, 4.359, 14.889], [0.438, 5.999, 19.472], [9.779, 10.375, 16.161], [6.731, 6.146, 14.461], [4.825, 7.694, 16.092], [5.447, 2.106, 15.612], [1.151, 5.29, 16.88], [6.478, 8.084, 14.907], [3.764, 9.343, 16.919], [1.192, 7.243, 15.87], [9.08, 2.556, 20.496], [1.361, 4.437, 18.631], [0.074, 3.084, 19.768], [5.104, 7.873, 20.65], [7.305, 0.813, 16.887], [2.64, 2.608, 18.771]]}, "structure_after_r2SCAN": {"cell_angstrom": [10.5, 10.5, 30.0], "elements": "Si Si O O Si O O Si O Si Si Si O O O O Si Si O O O O Si O O O O O Si O Si O O O O O Si O Si O Si O O O O O O O O O Si O Si Si Si Si O Si O O O O O Si Si O O O O O O Si O O O O O O Hf O O O O O Hf O O Hf O Hf O O Hf O O O Hf Hf O Hf Hf O O Hf O O O O Hf Hf O Hf Hf Hf O O O O Hf O O O O O O O Hf O Hf Hf O O Hf O O O O Hf Hf Hf O Hf O O V V O O O O O O O O V O O O O O O Zr Zr Zr V Zr O O O O", "tags": "10011110111001011101001010100101101010011100011111101000111000010011101011221221211222222111112112122221121222212121111222111111212221212121112211111111111111111111111111", "positions_angstrom": [[7.269, 5.163, 13.214], [10.06, 7.42, 6.528], [2.42, 7.739, 7.666], [3.344, 8.031, 9.984], [9.524, 8.737, 16.146], [0.572, 3.438, 9.65], [6.414, 5.678, 10.051], [6.4, 3.985, 7.074], [5.449, 9.366, 10.297], [2.547, 10.39, 12.287], [7.713, 10.494, 12.561], [7.18, 6.887, 6.222], [9.618, 8.591, 7.58], [5.743, 10.052, 15.3], [2.889, 2.609, 8.59], [0.432, 9.651, 10.053], [10.14, 3.862, 10.872], [7.809, 5.046, 9.603], [6.654, 5.325, 6.132], [0.052, 5.344, 11.401], [2.307, 5.9, 5.871], [6.117, 7.909, 5.491], [5.241, 5.389, 11.102], [0.992, 3.598, 7.064], [4.187, 4.464, 10.237], [8.722, 7.001, 5.662], [9.91, 7.887, 11.615], [6.251, 1.048, 8.638], [8.091, 9.01, 7.944], [5.941, 4.656, 12.386], [3.432, 8.661, 8.516], [2.347, 0.651, 10.846], [2.687, 0.888, 13.525], [0.709, 1.144, 8.512], [8.554, 3.886, 10.487], [4.889, 4.062, 7.644], [9.377, 6.457, 11.252], [2.571, 5.163, 8.345], [4.986, 8.916, 6.116], [1.184, 9.531, 12.562], [1.575, 0.142, 9.48], [9.256, 10.373, 12.1], [0.806, 8.001, 5.624], [0.138, 6.085, 7.289], [6.625, 2.439, 6.493], [7.122, 9.045, 13.012], [6.938, 0.692, 11.298], [5.508, 2.452, 18.159], [10.264, 2.854, 12.131], [8.846, 6.303, 9.708], [4.435, 8.387, 11.12], [2.778, 10.134, 8.509], [10.415, 9.386, 11.57], [1.266, 2.675, 8.399], [3.678, 4.028, 8.71], [6.469, 0.862, 7.013], [4.851, 6.907, 11.651], [6.599, 0.936, 15.198], [7.57, 0.935, 13.889], [7.447, 4.266, 8.273], [7.717, 10.283, 6.957], [4.834, 8.659, 7.722], [3.55, 8.438, 5.429], [6.57, 10.474, 9.892], [1.484, 5.181, 7.119], [7.299, 7.582, 7.707], [2.941, 4.027, 13.135], [7.849, 9.564, 9.434], [10.079, 7.976, 14.806], [5.354, 0.035, 6.088], [3.783, 9.312, 12.278], [2.321, 7.546, 6.051], [2.142, 9.31, 15.47], [8.751, 4.233, 20.368], [4.008, 4.452, 24.102], [6.453, 7.947, 24.15], [8.08, 9.746, 18.669], [6.773, 6.195, 22.338], [7.89, 0.947, 22.618], [3.55, 5.32, 18.312], [4.052, 6.192, 22.142], [2.935, 9.837, 18.504], [2.902, 7.93, 20.362], [9.307, 9.694, 22.141], [7.89, 4.446, 22.624], [9.261, 7.947, 24.099], [4.007, 0.948, 24.093], [2.642, 7.944, 22.62], [6.448, 0.942, 24.143], [4.197, 6.204, 16.578], [8.071, 1.161, 20.482], [10.571, 8.002, 17.21], [9.473, 9.791, 20.101], [0.523, 4.381, 14.223], [9.255, 0.949, 24.094], [5.568, 6.652, 17.979], [1.5, 8.186, 18.838], [10.555, 6.195, 23.727], [0.489, 9.964, 18.764], [2.642, 4.446, 22.624], [5.306, 9.693, 23.721], [6.772, 2.697, 22.336], [1.527, 9.696, 22.34], [4.239, 2.649, 16.541], [5.527, 4.427, 20.229], [6.452, 4.442, 24.153], [8.765, 2.065, 18.417], [9.3, 2.7, 22.142], [5.304, 6.193, 23.729], [2.638, 0.947, 22.622], [4.051, 2.703, 22.143], [6.996, 7.942, 18.685], [7.893, 7.944, 22.623], [4.349, 2.811, 20.003], [1.522, 6.194, 22.332], [10.531, 1.102, 20.507], [4.179, 4.46, 15.661], [8.109, 7.973, 20.525], [9.474, 6.35, 20.02], [9.259, 4.452, 24.099], [4.054, 9.692, 22.137], [1.521, 2.695, 22.332], [2.89, 0.997, 20.509], [5.538, 9.714, 18.168], [7.928, 8.37, 16.322], [10.571, 8.089, 20.3], [1.502, 1.18, 19.052], [2.818, 7.621, 17.206], [10.554, 9.694, 23.729], [4.474, 6.04, 19.999], [1.203, 7.943, 24.149], [1.198, 0.947, 24.151], [5.304, 2.695, 23.728], [2.918, 4.404, 20.494], [1.202, 4.443, 24.15], [9.141, 2.959, 15.908], [4.011, 7.946, 24.092], [4.327, 9.656, 20.011], [10.552, 2.696, 23.726], [1.654, 0.824, 15.198], [5.433, 0.904, 20.183], [6.836, 0.931, 18.669], [6.778, 9.694, 22.33], [9.301, 6.197, 22.141], [9.364, 1.6, 16.743], [9.9, 3.206, 13.819], [8.155, 6.134, 12.255], [2.746, 6.26, 14.615], [0.615, 1.651, 17.145], [2.342, 2.854, 15.503], [3.421, 0.819, 16.347], [8.242, 3.926, 13.662], [10.523, 1.703, 14.33], [8.322, 6.486, 18.494], [2.464, 4.422, 14.572], [0.795, 6.068, 19.169], [9.811, 10.343, 16.023], [6.808, 6.133, 14.433], [4.872, 7.813, 15.561], [5.626, 2.191, 15.24], [1.442, 5.38, 16.583], [6.682, 8.109, 14.714], [4.002, 9.439, 16.586], [1.339, 7.336, 15.566], [9.4, 2.61, 20.134], [1.707, 4.523, 18.326], [0.401, 3.136, 19.366], [5.488, 7.941, 20.158], [7.5, 0.971, 16.587], [2.923, 2.672, 18.397]]}, "run_times": ["melt and quench of 2 cells with the learned potential PET-MAD, 64 runs (170 atoms): 2,926 to 6,431 s each on 4 vCPUs (AMD EPYC, Intel Xeon).", "r²SCAN relaxation, 128 runs (170 atoms): 110 to 1,240 s each on 16 vCPUs (AMD EPYC, Intel Xeon).", "HSE06 single point, 3 runs (170 atoms): 637 to 2,384 s each on 16 vCPUs (AMD EPYC, Intel Xeon)."]}